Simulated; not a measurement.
{"formula": "CH3KO4S", "space_group": "P2_1/c", "property": "band gap", "method": {"name": "HSE06, without phonons or spin–orbit coupling, but for the values that name the coupling", "program": "dft"}, "notes": ["HSE06's band edges were sought on its k-mesh, at points where the ground state's bands lie at or near their edges, and where its own levels pointed to a narrower gap. So a place that symmetry doesn't fix is usually taken from those bands, and is only rough.", "Coordinates of k are in the reciprocal axes of the conventional cell."], "structure": {"cell": {"a": 9.024, "b": 6.864, "c": 7.281, "beta": 92.8}, "sites": [["K", "4e", 0.1349, 0.0899, 0.1657], ["H", "4e", 0.4233, 0.5466, 0.3843], ["H", "4e", 0.4738, 0.1131, 0.3108], ["H", "4e", 0.5009, 0.2148, 0.6306], ["C", "4e", 0.4504, 0.6644, 0.2911], ["O", "4e", 0.0795, 0.6939, 0.0519], ["O", "4e", 0.1579, 0.0315, 0.7966], ["O", "4e", 0.2722, 0.0518, 0.5049], ["O", "4e", 0.3165, 0.7379, 0.2001], ["S", "4e", 0.1982, 0.5744, 0.1325]], "relaxed_in": "r²SCAN+rVV10", "starting_structure": "a measured one from the Crystallography Open Database"}, "values": {"band_gap_eV": 7.69, "gap_type": "indirect", "valence_top_at": "near k = (0.5, 0.43, 0)", "conduction_bottom_at": "near k = (0.34, 0, 0.16)", "least_direct_gap_eV": 7.76, "least_direct_gap_at": "near k = (0.42, 0, 0.08)", "band_gap_with_spin_orbit_eV": 7.69}, "ground_state": {"method": "r²SCAN+rVV10", "program": "dft", "energy_above_hull_meV_per_atom": 143, "band_gap_eV": 6.4, "magnetic_order": "none"}, "notes_on_the_results": {"notes": ["Spin–orbit coupling doesn't change the gap in r²SCAN on this structure, and so is taken not to change HSE06's."], "on_the_method": {"known_error": "In our tests on 19 crystals other than halides to which it gave over 6 eV, HSE06 missed the measured gap, mostly an edge of absorption, by 0.65 eV on average, and was usually too narrow."}}, "run_times": {"this_property": ["HSE06 single point with band energies (40 atoms, 12 k-points, bands at 9 k-points): 32 s on 16 vCPUs (AMD EPYC).", "r²SCAN single point (40 atoms, 24 k-points): 18 s on 4 vCPUs (AMD EPYC).", "r²SCAN single point (40 atoms, 80 k-points): 11 s on 16 vCPUs (AMD EPYC).", "r²SCAN single point with band energies, 4 runs (40 atoms, 24 k-points): from 11 s (bands at 22 k-points) to 18 s (bands at 69 k-points) on 16 vCPUs (AMD EPYC), summing to 53 s.", "r²SCAN+SOC single point with band energies (40 atoms, 24 k-points, with a search for the band edges over many further k-points): 29 s on 16 vCPUs (AMD EPYC).", "Together these used 35 vCPU-minutes.", "Of these, the runs added for a study of the band edges with spin–orbit coupling (methods run: r²SCAN, r²SCAN+SOC) used 26 vCPU-minutes.", "A calculation may also rest on runs that weren't added for it."]}}